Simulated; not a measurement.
{"formula": "Sr2TiO(PO4)2", "space_group": "Cc", "property": "point defect", "of": {"defect": "interstitial H"}, "method": {"name": "r²SCAN supercell at one k-point, searched from several starting structures in PBEsol, corrected for its size, and set against HSE06's band edges", "program": "VASP 6.6.1, with our DFT code for the band edges and the permittivity, and pydefect 0.10.1 for the correction"}, "notes": ["Charges from +1 to −1 were calculated, in a supercell of 84 atoms whose images lie 9.8 Å apart. There, at one mean-value k-point, away from Γ, VASP relaxed eleven defect structures with PBEsol, and then, with r²SCAN, the best at each charge that the defect held. A relaxation stops, often at its first step in the second functional, once it is predicted to gain under 4 meV more in the first or 8 meV in the second, and that gain is counted. One that runs out of steps may have up to 50 meV left. The size correction (after Kumagai and Oba) uses a static permittivity of 12 to 22 by axis.", "Only its likeliest places were calculated, so a lower one may have been missed. Only the nearest neighbours are listed, so longer bonds may be left out. In such a compound of Ti, HSE06's gap may be too wide as well as too narrow, and the levels' depths err with it. The edges' error also passes into the formation energies of charged states, and of those with a shallow or localised carrier.", "The remaining notes are on the crystal's structure and ground state.", "In a wide-gap oxide of Ti, V, Nb, Ta, Mo or W, the gap in r²SCAN is typically 0 to 15% below the measured edge of absorption, by our tests."], "caution": "Some of these results are doubtful; see the notes after them.", "structure": {"cell": {"a": 7.376, "b": 15.866, "c": 6.767, "beta": 120.54}, "sites": [["Sr", "4a", -0.0018, 0.0444, -0.0021], ["Sr", "4a", 0, 0.3758, 0.5], ["Ti", "4a", 0.2342, 0.2474, 0.2357], ["P", "4a", -0.0007, 0.1626, 0.5003], ["P", "4a", -0.0006, 0.4236, 0.0001], ["O", "4a", 0.0017, 0.2075, 0.0037], ["O", "4a", 0.11, 0.1068, 0.7135], ["O", "4a", 0.1219, 0.3643, 0.214], ["O", "4a", 0.1563, 0.2224, 0.4769], ["O", "4a", 0.1628, 0.4769, 0.9858], ["O", "4a", 0.3371, 0.0233, 0.5168], ["O", "4a", 0.3433, 0.2771, 0.0221], ["O", "4a", 0.3774, 0.1349, 0.2853], ["O", "4a", 0.3889, 0.3935, 0.7876]], "relaxed_in": "r²SCAN", "starting_structure": "a calculated one from the Materials Project"}, "values": {"host_band_gap_eV": 4.54, "stable_charges": [1, 0], "further_charges_may_be_stable": true, "transition_levels": [{"charges": "+1/0", "above_valence_band_eV": 3.44, "below_conduction_band_eV": 1.09, "kind": "electron localised at the defect"}], "formation_energy_with_fermi_level_at_valence_band_top_eV": {"+1": -2.76, "0": 0.68}, "formation_energy_with_fermi_level_in_mid_gap_eV": -0.5, "growth_for_these_energies": {"favours_the_defect": "most", "chemical_potentials_from_elements_at_0_K_eV": {"H": -0.71}, "in_equilibrium_with": ["H₂ gas at 1000 K and 1 bar"]}, "unpaired_electrons": {"+1": 0, "0": 1}, "capture_of_a_carrier": {"charge_before": 0, "captures": "hole", "zero_phonon_line_eV": 3.45, "relaxation_energy_eV": 1.01, "mean_phonon_energy_meV": 89, "huang_rhys_factor": 11.3, "classical_barrier_to_nonradiative_capture_eV": 1.47, "emission_peak_if_radiative_eV": 2.44, "emission_width_at_300_K_eV": 0.73}}, "ground_state": {"method": "r²SCAN", "program": "our DFT code", "energy_above_hull_meV_per_atom": 0, "magnetic_order": "none"}, "notes_on_the_results": {"notes": ["Aligned by the mean electrostatic potential, HSE06's valence-band top lies 0.79 eV below r²SCAN's, and its conduction-band bottom 0.48 eV above r²SCAN's, whose gap is 3.26 eV with the supercell's settings. Unless it is said below, a deep level stays put while those edges move, so its depth changes by that edge's shift.", "At the level (+1/0) the electron is localised on a single Ti (one with 6 O neighbours). Its energy is taken from the orbital that it fills, in the distorted cell with that orbital empty, since r²SCAN would spread it out, and moves with the conduction-band bottom from r²SCAN to HSE06. It isn't known whether the defect can turn negative, since no starting structure put a second electron into the first one's distortion.", "At a charge of +1, it has 1 O at 1.00 Å. At a charge of 0 the defect has the localised electron. 88% of its orbital is on one Ti. The Ti's 6 bonds to O, of 1.77 to 2.08 Å, change by between −0.02 and +0.11 Å.", "At a charge of 0 the defect can capture a hole from the valence-band top, which frees 3.45 eV. The atoms then move, by 2.0 amu^½ Å in mass-weighted distance, and give 1.01 eV to phonons, so the emission peaks at 2.44 eV. Of that relaxation, 0.40 eV is the correction for the cell's size, mostly for the ions' polarisation beyond it. The motion and its forces are only those within the cell. By the forces that set off that motion, the phonons' mean energy is 89 meV, and so the Huang–Rhys factor is 11. That makes the band 0.71 eV wide at half its height in the cold, and 0.73 eV at 300 K. The two states' parabolas cross 1.5 eV up, which is the classical barrier to capture without light. Any error in HSE06's gap passes into these energies. Stiff modes rule the phonons' mean energy, so the Huang–Rhys factor is a lower bound. The hole is taken from its band's edge, though by this method it first traps itself in this crystal, by 0.93 eV, which would lower the zero-phonon line by as much. In our tests in GaN, this method's emission peaks were 0.15 to 0.9 eV too low.", "By this method an electron also traps itself in the perfect crystal, by 0.80 eV, so no more than the rest of its depth binds it to the defect.", "With the Fermi level at the valence-band top, the formation energy is 6.42 eV at a charge of −1. By these runs that charge is never stable, and in a larger cell the defect may not keep it.", "H₂ is taken as no richer than at 1000 K and 1 bar, and all else is at 0 K. Steam and hydrogen's other gaseous compounds are counted only as solids at 0 K, so in a crystal that hydrogen reduces easily the true formation energy is higher. With the Fermi level less than 2.76 eV above the valence-band top its energy is below zero, so it would form until it had pushed the Fermi level back."], "on_the_method": {"known_error": "This sort of defect wasn't checked systematically, but donors' levels deeper than 0.1 eV were 0.4 eV from measured ones on average, and anion vacancies' 0.6 eV; formation energies were 0.5 eV off for Schottky and Frenkel pairs, nearly all in halides, and a like calculation of neutral oxygen vacancies was 0.8 eV off."}}, "run_times": {"this_property": ["Our DFT code, r²SCAN single point (28 atoms, 36 k-points): 34 s on 4 vCPUs (Intel Xeon).", "Our DFT code, r²SCAN single point (28 atoms, 120 k-points): 10 s on 16 vCPUs (AMD EPYC).", "Our DFT code, HSE06 single point with band energies (28 atoms, 20 k-points, bands at 1 k-point): 56 s on 16 vCPUs (AMD EPYC).", "Our DFT code, r²SCAN single point with band energies (28 atoms, 60 k-points, bands at 4 k-points): 17 s on 16 vCPUs (Intel Xeon).", "Our DFT code, r²SCAN DFPT Γ-point phonons, permittivity and Born charges with their ground state (28 atoms, 36 k-points, further k-points of its own for the field's response): 4.5 min on 16 vCPUs (Intel Xeon).", "pydefect, finite-size charge corrections, 18 runs: 1 to 5 s each on 4 vCPUs (AMD EPYC), summing to 51 s.", "Its runs, timed or not, include those on the perfect crystal, and any on an element, but not those behind its hull of competing phases."]}}